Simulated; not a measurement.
{"formula": "BiRuO4", "space_group": "Cmcm", "property": "Bader charges", "method": {"name": "r²SCAN, with Bader's analysis of the density", "program": "our DFT code", "known_error": "In our tests on over 100 crystals, our DFT code's and VASP's mean charges of an element differed by 0.01 e in the median, and by about 0.3 e at most, in perchlorates, where our DFT code's match a calculation with all the electrons."}, "notes": ["Sites are numbered by element in the order of the structure's list, and are given only where an element's atoms differ by 0.05 e or more.", "A Bader charge is not an oxidation state: in a salt it's usually smaller, and in an alloy it also counts how the atoms share the space.", "Our own script averages the atoms' charges, and gives any maximum of the density on a bond between two like atoms of a non-metal or metalloid to those atoms.", "The values leave out spin–orbit coupling.", "The remaining notes are on the crystal's structure and ground state.", "The ground state's two gaps alone don't show whether spin–orbit coupling has inverted the bands.", "The magnetic orders were compared without spin–orbit coupling, which is strong on Ru, and can change which is lowest.", "r²SCAN can choose the wrong magnetic order, or give one to a crystal that really has none."], "caution": "The crystal's structure or ground state is in some doubt; see the notes after the results.", "structure": {"cell": {"a": 3.853, "b": 14.692, "c": 5.498}, "sites": [["Bi", "4c", 0, 0.3149, 0.25], ["Ru", "4c", 0, 0.0854, 0.25], ["O", "4a", 0, 0, 0], ["O", "4c", 0, 0.5949, 0.25], ["O", "8f", 0, 0.188, 0.0145]], "relaxed_in": "r²SCAN", "starting_structure": "a calculated one from the Open Quantum Materials Database"}, "values": {"mean_charges_e": {"Bi": 2.02, "Ru": 2.17, "O": -1.05}, "charges_of_unlike_sites_e": {"O1": -0.91, "O2": -0.99, "O3": -1.15}, "mean_basin_volumes_Å3": {"Bi": 18.7, "Ru": 9.7, "O": 12.3}}, "ground_state": {"method": "r²SCAN", "program": "our DFT code", "energy_above_hull_meV_per_atom": 16, "magnetic_order": "antiferromagnetic"}, "notes_on_the_results": {"notes": ["The remaining notes are on the crystal's structure and ground state.", "The crystal lies 16 meV per atom above another structure of this formula, one from Alexandria in space group P2_1/c.", "Without a U, the gap in r²SCAN of a compound with moments on an open d shell can be several times too narrow."]}, "run_times": {"this_property": ["Our DFT code, r²SCAN single point with Bader charges (24 atoms, 120 k-points, spin-polarised): 27 s on 16 vCPUs (AMD EPYC)."]}}